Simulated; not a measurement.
{"formula": "C9H16N2O6", "space_group": "Cc", "property": "band gap", "method": {"name": "HSE06, without phonons or spin–orbit coupling, but for the values that name the coupling", "program": "dft"}, "notes": ["HSE06's band edges were sought on its k-mesh, at points where the ground state's bands lie at or near their edges, and where its own levels pointed to a narrower gap. So a place that symmetry doesn't fix is usually taken from those bands, and is only rough.", "Coordinates of k are in the reciprocal axes of the conventional cell."], "caution": "The crystal's structure or ground state is in some doubt; see the notes after the results.", "values": {"band_gap_eV": 6.54, "gap_type": "indirect", "valence_top_at": "near k = (0.52, 0, 0.17)", "conduction_bottom_at": "zone-boundary point k = (0, 1, 0)", "least_direct_gap_eV": 6.57, "least_direct_gap_at": "Γ", "band_gap_with_spin_orbit_eV": 6.54}, "structure": {"cell": {"a": 5.044, "b": 17.925, "c": 11.905, "beta": 93.26}, "sites": [["C", "4a", 0, 0.0713, 0], ["C", "4a", 0.0157, 0.2981, 0.253], ["C", "4a", 0.0085, 0.4028, 0.1197], ["C", "4a", 0.1434, 0.2609, 0.3593], ["C", "4a", 0.1776, 0.365, 0.2132], ["C", "4a", 0.2144, 0.3179, 0.4508], ["C", "4a", 0.2559, 0.4188, 0.309], ["C", "4a", 0.3971, 0.3772, 0.4074], ["C", "4a", 0.4532, 0.2974, 0.8984], ["H", "4a", 0.0752, 0.1498, 0.8775], ["H", "4a", 0.0336, 0.3449, 0.4769], ["H", "4a", 0.1342, 0.3739, 0.6611], ["H", "4a", 0.0762, 0.4439, 0.3399], ["H", "4a", 0.1619, 0.3161, 0.996], ["H", "4a", 0.2423, 0.0997, 0.3186], ["H", "4a", 0.2436, -0.008, 0.0366], ["H", "4a", 0.3229, 0.2322, 0.3352], ["H", "4a", 0.3062, 0.2899, 0.5245], ["H", "4a", 0.3573, 0.3435, 0.1767], ["H", "4a", 0.3163, 0.1825, 0.7702], ["H", "4a", 0.3121, 0.1418, 0.1446], ["H", "4a", 0.4052, 0.0336, 0.2453], ["H", "4a", 0.3804, 0.4633, 0.278], ["H", "4a", 0.4917, 0.2432, 0.6856], ["H", "4a", 0.5709, 0.0883, 0.3432], ["O", "4a", -0.0123, 0.3729, 0.0235], ["O", "4a", 0.1659, 0.0204, 0.9666], ["O", "4a", 0.2894, 0.2727, 0.9711], ["O", "4a", 0.3821, 0.0389, 0.6422], ["O", "4a", 0.4463, 0.3617, 0.8618], ["O", "4a", 0.4445, 0.4217, 0.5986], ["N", "4a", 0.419, 0.0861, 0.2821], ["N", "4a", 0.4709, 0.1436, 0.2011]], "relaxed_in": "r²SCAN+rVV10", "starting_structure": "a measured one from the Crystallography Open Database"}, "ground_state": {"method": "r²SCAN+rVV10", "program": "dft", "energy_above_hull_meV_per_atom": 141, "band_gap_eV": 5.22, "magnetic_order": "none"}, "notes_on_the_results": {"notes": ["Spin–orbit coupling doesn't change the gap in r²SCAN on this structure, and so is taken not to change HSE06's.", "The remaining notes are on the crystal's structure and ground state.", "Its volume ends 6% smaller and its cell's a ends 7% shorter than in the measured structure from which it began. The calculation leaves out thermal and zero-point expansion."], "on_the_method": {"known_error": "In our tests on 19 crystals other than halides to which it gave over 6 eV, HSE06 missed the measured gap, mostly an edge of absorption, by 0.65 eV on average, and was usually too narrow."}}, "run_times": {"this_property": ["HSE06 single point with band energies (66 atoms, 12 k-points, bands at 4 k-points): 40 s on 16 vCPUs (AMD EPYC).", "r²SCAN single point, 2 runs (66 atoms): 11 s (20 k-points) and 30 s (96 k-points) on 16 vCPUs (AMD EPYC).", "r²SCAN single point with band energies, 2 runs (66 atoms, 20 k-points): 23 s (bands at 29 k-points) and 32 s (bands at 60 k-points) on 16 vCPUs.", "r²SCAN+SOC single point with band energies (66 atoms, 20 k-points, with a search for the band edges over many further k-points): 1.8 min on 16 vCPUs (AMD EPYC).", "Together these used 64 vCPU-minutes.", "Of these, the runs added for a study of the band edges with spin–orbit coupling (methods run: r²SCAN, r²SCAN+SOC) used 54 vCPU-minutes.", "A calculation may also rest on runs that weren't added for it."]}}